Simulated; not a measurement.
{"formula": "Zr4Ag3", "space_group": "I4/mmm", "property": "orbital make-up of the electronic states", "method": {"name": "r²SCAN, with Löwdin's projections of the states", "program": "our DFT code", "known_error": "In our tests on 61 crystals, our DFT code and VASP agreed within 0.05 eV on a centre and 1 point on a share nine times in ten, but another choice of orbitals often changes a share by 10 to 60% of itself, and typically moves a centre by 0.1 eV, or by 0.3 for an early metal's d and 0.7 for a metal's p."}, "notes": ["Our DFT code projects the states on free atoms' orbitals, made orthogonal by Löwdin's method, and our own script averages over energy, so counts and shares are approximate.", "A shell's centre is the mean energy of the middle 80% of its filled states, over all its element's atoms, and its marks are the means around their 10% and 90% points. Its count includes its share of the bonds, so a formally empty shell has one too.", "Energies are from the Fermi level, and states are counted down to −12 eV, or −17 for Zr 4d. A shell may have gaps between its marks, so its centre is a mean and needn't be a level. Weight in a distant band can pull a mark far out, and the centre too.", "Densities of states are of both spins, and are converged to about 5%, except beside narrow peaks and in dips. Those at the Fermi level are averaged over about 0.1 eV, so beside a steep edge they take in its tail.", "The rest of the states lies in shells that aren't named, such as most elements' outer s, or in no orbital, as between the atoms. Most metals' empty p shells aren't projected on, so their neighbours' counts and shares take in part of that weight."], "structure": {"cell": {"a": 3.385, "c": 25.192}, "sites": [["Zr", "4e", 0, 0, 0.1526], ["Zr", "4e", 0, 0, 0.4263], ["Ag", "2a", 0, 0, 0], ["Ag", "4e", 0, 0, 0.2803]], "relaxed_in": "r²SCAN", "starting_structure": "a calculated one from the Alexandria database"}, "values": {"filled_shells": {"Zr 4d": {"electrons_per_atom": 3.1, "centre_eV": -1.57, "lower_mark_eV": -4.3, "upper_mark_eV": -0.5}, "Ag 4d": {"electrons_per_atom": 9.7, "centre_eV": -5.39, "lower_mark_eV": -6.3, "upper_mark_eV": -4.4}}, "states_at_the_fermi_level_per_eV_per_atom": 0.49, "mean_states_per_eV_per_atom_in_ranges_from_the_fermi_level": {"−1.5 to 0 eV": 0.83, "−0.3 to 0 eV": 0.56, "0 to 0.3 eV": 0.56, "0 to 1.5 eV": 1.02}, "shares_at_the_fermi_level_percent": {"Zr 4d": 66, "Ag 4d": 3, "the rest": 30}, "states_at_the_fermi_level_per_eV_per_atom_of_its_element": {"Zr 4d": 0.57, "Ag 4d": 0.038}}, "ground_state": {"method": "r²SCAN", "program": "our DFT code", "energy_above_hull_meV_per_atom": 16, "magnetic_order": "none"}, "notes_on_the_results": {"notes": ["Within 1.5 eV of the Fermi level the density of states, per eV and atom and averaged over about 0.1 eV, is highest (1.79) at +1.25 eV. Within 1.5 eV of the Fermi level it is lowest (0.47) at −0.50 eV."]}, "run_times": {"this_property": ["Our DFT code, r²SCAN single point with density of states (7 atoms, 11×11×11 k-mesh, 20×20×20 k-mesh for the density of states): 31 s on 16 vCPUs (AMD EPYC)."]}}